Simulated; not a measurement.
{"material": "amorphous SiO₂/largely crystalline HfO₂ with an oxide layer of 75% Ce and 25% Lu", "family": "dipole layers between amorphous silica and largely crystalline hafnia", "design": {"dopant": "Lu", "codopant": "Ce", "share": 75}, "added_cations_1e14_per_cm2": {"Ce": 5.44, "Lu": 1.81}, "method": "Learned potentials made this structure. NEP89 quenched the two films, and PET-MAD relaxed them, and then, with every mass set to 25 u, melted the middle of the stack at 5000 K, held it at 3200 K for 4.5 ps, cooled it to 1400 K in 9 ps and then to 100 K, and relaxed it. r²SCAN at 500 eV (PAW, Γ point, dipole correction) then relaxed it for up to 12 steps, towards 0.12 eV/Å. Atoms tagged 0 stayed where the potentials put them, and those tagged 2 moved as one body. The undoped stacks' and crystalline oxides' values were calculated beforehand in the DFT code, with the same PAW files. A threshold shift is the vacuum step of a blank, which is the same stack with a layer of HfO₂, less this stack's.", "check_against_measurements": "This method missed its check: for six elements, differences between mean shifts were 0.32 V off, where 0.25 was allowed and predicting no change gives 0.44. That supports a large change's direction, and not its size. The other quantities are unchecked. No measured shift was compared for Ce. No measured shift was compared for Lu.", "limits": "There is no silicon channel, gate metal or fixed charge, and the layer was put at the interface by hand. The potentials have no explicit long-range electrostatics. PET-MAD's energies favour large dipoles more than r²SCAN's do, so it probably exaggerates differences between layers. The slab's free faces can set its gap. The melt's height is fixed by an assumed volume for each oxide, which the added thickness mostly repeats.", "note": "This is one small glass. Its step scatters from glass to glass by 0.6 to 1.2 V, depending on the layer, so only the mean of many is a prediction. A state's shares are as the DFT code divides it among the atoms, and another division would give other shares.", "zero_of_the_shifts": "The blank only adds HfO₂ to HfO₂, which should shift nothing, yet its vacuum step lies 0.26 ± 0.05 V from that of the stack with no layer, for an unknown cause. So the zero of these shifts is unsure by about that much, and those from the blank were mostly more negative than the measured ones.", "threshold_shift_of_all_cells_V": {"mean": -0.427, "standard_error": 0.062, "cells": 127, "mean_from_the_stack_with_no_layer": -0.159}, "r2SCAN": {"vacuum_step_hafnia_less_silica_eV": -1.107, "slab_gap_eV": 1.519, "highest_filled_state_shares": {"Si": 0.0, "O": 0.95, "Hf": 0.04, "Ce": 0.01, "Lu": 0.0}, "lowest_empty_state_shares": {"Si": 0.0, "O": 0.03, "Hf": 0.0, "Ce": 0.96, "Lu": 0.0}, "threshold_shift_V": -0.734, "largest_force_left_eV_per_angstrom": 0.058, "dopants": {"Ce": {"effective_coordination_number": 4.99, "oxygen_bond_angstrom": 2.233, "share_of_its_oxygens_on_Si": 0.38, "share_of_its_oxygens_on_Hf": 0.46}, "Lu": {"effective_coordination_number": 6.36, "oxygen_bond_angstrom": 2.268, "share_of_its_oxygens_on_Si": 0.57, "share_of_its_oxygens_on_Hf": 0.43}}, "Si_O_Si_bridges": 39, "oxygens_on_one_Si": 18, "O_O_bonds": 0}, "structure_from_the_learned_potentials": {"cell_angstrom": [10.5, 10.5, 30.0], "elements": "Si O O O O Si Si O O O Si O Si O O Si Si O Si Si O O O O O O O Si O O Si O O O O O O O Si O Si Si O O Si O Si O O O O Si O O O O Si O O O Si O O Si O O Si O O Si Si Si O O O O Hf O O Hf Hf O O O O O Hf O O O O O Hf O O O Hf O O O O O O Hf O O Hf Hf Hf O O O O O Hf O O Hf Hf Hf O O Hf O O Hf O O O O Hf Hf O O Hf O Hf O Hf Hf O Hf Hf O Ce O O O O O Ce Ce O Ce O O O O O Lu O O Ce O Lu O Ce", "tags": "11111010010010001101010101001101001111001001101010010010000111100101101111211121121112111212112221221111212212122111111222222121212211222212222211111111111111111111111", "positions_angstrom": [[2.056, 4.658, 16.147], [0.308, 1.683, 13.343], [2.446, 8.547, 10.684], [10.362, 9.296, 11.778], [3.45, 4.58, 16.97], [1.683, 9.349, 6.194], [9.191, 6.821, 9.883], [3.358, 4.165, 8.79], [4.925, 0.256, 5.952], [8.394, 8.067, 10.496], [9.61, 0.079, 6.378], [5.833, 0.377, 8.418], [4.853, 1.972, 11.176], [0.012, 7.313, 9.07], [5.95, 8.423, 5.622], [5.747, 9.278, 8.688], [7.954, 1.711, 10.237], [10.184, 6.609, 15.289], [7.364, 8.308, 6.466], [1.088, 6.956, 14.55], [2.105, 6.207, 8.038], [9.046, 7.982, 18.655], [8.967, 1.576, 6.2], [0.25, 2.672, 20.517], [4.511, 8.769, 7.743], [5.212, 8.817, 10.142], [7.072, 8.589, 8.05], [4.584, 9.181, 6.149], [6.411, 2.029, 10.66], [2.058, 10.262, 12.667], [1.116, 0.447, 8.499], [4.377, 3.311, 11.976], [8.209, 4.13, 6.891], [3.106, 8.949, 5.471], [2.206, 6.145, 15.463], [4.31, 7.842, 12.328], [8.321, 0.13, 10.383], [0.645, 4.257, 16.944], [8.014, 2.541, 7.122], [8.266, 6.064, 8.791], [8.772, 9.39, 11.323], [0.682, 6.831, 7.666], [0.907, 7.991, 6.588], [2.206, 2.478, 18.408], [7.614, 9.173, 14.249], [1.533, 2.036, 8.484], [2.036, 1.071, 17.532], [8.243, 2.182, 8.694], [1.618, 5.411, 10.524], [2.145, 10.183, 7.506], [6.48, 2.259, 6.715], [1.428, 9.661, 11.312], [10.131, 0.107, 7.936], [10.202, 5.732, 7.01], [1.049, 6.34, 13.012], [7.892, 6.78, 6.297], [8.597, 5.654, 7.241], [3.987, 2.076, 7.524], [8.492, 9.428, 6.059], [8.954, 2.418, 11.323], [0.588, 5.44, 11.752], [3.869, 6.478, 9.952], [7.073, 7.841, 20.369], [5.31, 1.259, 7.156], [0.48, 10.253, 5.5], [3.728, 1.812, 10.002], [3.064, 2.584, 8.722], [1.153, 0.128, 10.06], [4.648, 0.842, 12.34], [2.675, 5.5, 9.357], [3.965, 7.888, 10.745], [9.945, 2.802, 12.556], [9.078, 9.157, 14.998], [5.329, 3.133, 14.636], [1.874, 9.228, 22.715], [9.178, 1.242, 15.308], [7.261, 9.346, 19.092], [1.53, 8.502, 14.555], [8.873, 9.228, 22.714], [3.601, 9.23, 19.205], [1.879, 6.705, 20.442], [3.624, 8.902, 24.528], [7.169, 2.58, 20.249], [1.88, 5.22, 19.062], [8.963, 5.312, 18.746], [1.87, 1.255, 22.514], [0.085, 4.152, 19.041], [0.036, 5.316, 20.828], [9.171, 2.68, 18.629], [5.373, 3.976, 22.714], [7.117, 5.412, 20.888], [8.874, 3.98, 22.717], [5.367, 6.588, 20.371], [3.519, 0.069, 20.747], [3.623, 1.209, 24.468], [0.122, 6.461, 24.478], [3.625, 10.341, 22.997], [5.48, 10.421, 18.937], [7.124, 6.46, 24.473], [1.875, 3.98, 22.712], [1.132, 1.194, 16.2], [7.145, 0.139, 20.866], [3.681, 5.304, 20.837], [5.424, 1.498, 20.325], [0.126, 3.65, 24.527], [4.935, 7.851, 18.596], [5.373, 7.755, 24.104], [0.122, 10.343, 22.998], [10.264, 2.9, 15.465], [7.122, 3.65, 24.529], [0.138, 0.082, 20.929], [0.123, 8.903, 24.527], [8.871, 1.256, 22.517], [8.471, 3.607, 16.231], [3.681, 4.047, 19.064], [4.437, 8.476, 15.742], [7.064, 7.702, 14.667], [8.898, 1.512, 20.354], [8.794, 6.562, 20.368], [8.873, 7.756, 24.104], [8.875, 6.507, 22.52], [3.625, 6.46, 24.476], [5.373, 2.504, 24.103], [5.371, 1.255, 22.517], [0.123, 1.21, 24.47], [1.879, 1.515, 20.457], [7.122, 8.901, 24.528], [6.957, 8.907, 17.159], [5.371, 6.503, 22.52], [0.07, 7.799, 20.75], [8.874, 2.504, 24.103], [1.872, 7.757, 24.108], [8.92, 0.006, 18.987], [6.852, 5.842, 16.724], [0.124, 5.095, 23.005], [5.374, 9.226, 22.712], [3.624, 5.093, 23.002], [7.124, 1.208, 24.474], [0.046, 9.22, 19.376], [7.124, 5.092, 23.002], [1.872, 6.507, 22.523], [1.874, 2.504, 24.1], [7.125, 10.342, 23.0], [3.623, 3.65, 24.528], [7.269, 2.191, 14.885], [6.632, 1.733, 16.791], [3.576, 2.624, 20.628], [9.118, 3.482, 13.785], [9.662, 5.918, 11.141], [5.283, 5.306, 18.777], [3.974, 9.443, 13.691], [3.606, 2.503, 13.781], [1.824, 8.212, 18.902], [8.465, 7.279, 16.35], [0.545, 3.873, 12.082], [1.298, 0.287, 18.79], [5.17, 2.698, 18.69], [6.528, 10.331, 14.647], [3.356, 0.124, 17.508], [5.388, 10.428, 16.591], [7.916, 9.46, 12.675], [3.621, 7.826, 20.714], [4.962, 6.681, 16.649], [3.826, 0.639, 14.934], [0.336, 10.334, 14.46], [1.826, 3.605, 14.911], [7.229, 3.644, 18.123]]}, "structure_after_r2SCAN": {"cell_angstrom": [10.5, 10.5, 30.0], "elements": "Si O O O O Si Si O O O Si O Si O O Si Si O Si Si O O O O O O O Si O O Si O O O O O O O Si O Si Si O O Si O Si O O O O Si O O O O Si O O O Si O O Si O O Si O O Si Si Si O O O O Hf O O Hf Hf O O O O O Hf O O O O O Hf O O O Hf O O O O O O Hf O O Hf Hf Hf O O O O O Hf O O Hf Hf Hf O O Hf O O Hf O O O O Hf Hf O O Hf O Hf O Hf Hf O Hf Hf O Ce O O O O O Ce Ce O Ce O O O O O Lu O O Ce O Lu O Ce", "tags": "11111010010010001101010101001101001111001001101010010010000111100101101111211121121112111212112221221111212212122111111222222121212211222212222211111111111111111111111", "positions_angstrom": [[1.716, 4.408, 16.098], [0.17, 1.552, 13.284], [2.471, 8.525, 10.695], [10.349, 9.258, 11.738], [3.109, 4.226, 16.887], [1.683, 9.349, 6.194], [9.196, 6.791, 9.886], [3.358, 4.165, 8.79], [4.925, 0.256, 5.952], [8.372, 7.999, 10.544], [9.61, 0.079, 6.378], [5.833, 0.377, 8.418], [4.817, 1.935, 11.183], [0.012, 7.313, 9.07], [5.95, 8.423, 5.622], [5.747, 9.278, 8.688], [7.899, 1.652, 10.195], [9.916, 6.331, 15.161], [7.364, 8.308, 6.466], [0.848, 6.759, 14.542], [2.105, 6.207, 8.038], [8.661, 7.585, 18.537], [8.967, 1.576, 6.2], [-0.118, 2.258, 20.393], [4.511, 8.769, 7.743], [5.214, 8.814, 10.144], [7.072, 8.589, 8.05], [4.584, 9.181, 6.149], [6.374, 1.996, 10.656], [2.004, 10.189, 12.686], [1.116, 0.447, 8.499], [4.306, 3.24, 12.006], [8.209, 4.13, 6.891], [3.106, 8.949, 5.471], [1.924, 5.946, 15.53], [4.336, 7.713, 12.295], [8.244, 0.061, 10.352], [0.299, 3.97, 16.85], [8.014, 2.541, 7.122], [8.266, 6.064, 8.791], [8.747, 9.355, 11.307], [0.682, 6.831, 7.666], [0.907, 7.991, 6.588], [1.846, 2.094, 18.283], [7.483, 8.994, 14.211], [1.533, 2.036, 8.484], [1.682, 0.699, 17.399], [8.243, 2.182, 8.694], [1.637, 5.369, 10.536], [2.145, 10.183, 7.506], [6.48, 2.259, 6.715], [1.424, 9.626, 11.294], [10.131, 0.107, 7.936], [10.202, 5.732, 7.01], [1.0, 6.163, 13.013], [7.892, 6.78, 6.297], [8.597, 5.654, 7.241], [3.987, 2.076, 7.524], [8.492, 9.428, 6.059], [8.925, 2.346, 11.236], [0.562, 5.315, 11.719], [3.887, 6.464, 9.91], [6.682, 7.414, 20.222], [5.31, 1.259, 7.156], [0.48, 10.253, 5.5], [3.705, 1.789, 9.999], [3.064, 2.584, 8.722], [1.166, 0.11, 10.057], [4.636, 0.774, 12.317], [2.675, 5.5, 9.357], [3.987, 7.852, 10.723], [9.871, 2.706, 12.487], [8.854, 8.931, 15.113], [5.032, 3.039, 14.672], [1.495, 8.791, 22.574], [8.857, 1.005, 15.015], [6.918, 8.932, 18.975], [1.228, 8.311, 14.545], [8.493, 8.791, 22.572], [3.236, 8.815, 19.063], [1.51, 6.312, 20.313], [3.245, 8.465, 24.386], [6.793, 2.148, 20.101], [1.518, 4.82, 18.962], [8.581, 4.914, 18.61], [1.49, 0.818, 22.372], [-0.291, 3.759, 18.93], [-0.353, 4.896, 20.692], [8.804, 2.294, 18.5], [4.994, 3.539, 22.572], [6.746, 4.983, 20.744], [8.495, 3.543, 22.576], [5.004, 6.15, 20.24], [3.131, -0.356, 20.595], [3.244, 0.772, 24.327], [-0.257, 6.024, 24.337], [3.246, 9.904, 22.856], [5.116, 9.994, 18.812], [6.744, 6.023, 24.332], [1.495, 3.543, 22.571], [0.83, 0.903, 16.04], [6.777, -0.291, 20.724], [3.325, 4.885, 20.703], [5.047, 1.077, 20.199], [-0.253, 3.213, 24.386], [4.532, 7.407, 18.428], [4.994, 7.318, 23.962], [-0.257, 9.906, 22.857], [9.98, 2.638, 15.34], [6.743, 3.213, 24.388], [-0.222, -0.342, 20.782], [-0.257, 8.466, 24.386], [8.492, 0.819, 22.376], [8.148, 3.299, 16.071], [3.327, 3.633, 18.956], [4.196, 8.21, 15.577], [6.945, 7.48, 14.403], [8.538, 1.108, 20.216], [8.415, 6.147, 20.234], [8.493, 7.319, 23.963], [8.495, 6.07, 22.378], [3.245, 6.023, 24.334], [4.993, 2.067, 23.962], [4.992, 0.818, 22.376], [-0.256, 0.773, 24.329], [1.503, 1.099, 20.323], [6.742, 8.464, 24.387], [6.598, 8.539, 17.027], [4.992, 6.066, 22.379], [-0.3, 7.386, 20.607], [8.494, 2.068, 23.962], [1.493, 7.32, 23.966], [8.555, -0.388, 18.845], [6.458, 5.542, 16.536], [-0.256, 4.658, 22.863], [4.995, 8.789, 22.57], [3.245, 4.656, 22.861], [6.745, 0.772, 24.333], [-0.319, 8.816, 19.234], [6.744, 4.655, 22.86], [1.493, 6.07, 22.381], [1.494, 2.068, 23.958], [6.745, 9.906, 22.859], [3.244, 3.214, 24.386], [6.967, 1.985, 14.703], [6.346, 1.451, 16.656], [3.201, 2.203, 20.514], [8.982, 3.37, 13.675], [9.656, 5.827, 11.099], [4.951, 4.869, 18.649], [3.941, 9.317, 13.621], [3.362, 2.363, 13.732], [1.456, 7.823, 18.766], [8.134, 6.944, 16.199], [0.508, 3.74, 12.009], [0.881, -0.086, 18.607], [4.785, 2.257, 18.557], [6.296, 10.063, 14.564], [2.992, -0.26, 17.38], [5.1, 10.169, 16.538], [7.998, 9.489, 12.726], [3.262, 7.417, 20.57], [4.57, 6.335, 16.516], [3.739, 0.505, 14.894], [0.061, 10.105, 14.3], [1.524, 3.424, 14.813], [6.845, 3.266, 17.996]]}, "run_times": ["melt and quench of 2 cells with the learned potential PET-MAD, 64 runs (167 atoms): 2,022 to 11,481 s each on 4 vCPUs (AMD EPYC, Intel Xeon).", "r²SCAN relaxation, 128 runs (167 atoms): 419 to 11,751 s each on 16 vCPUs (AMD EPYC, Intel Xeon).", "HSE06 single point, 4 runs (167 atoms): 603 to 1,278 s each on 16 vCPUs (AMD EPYC, Intel Xeon)."]}